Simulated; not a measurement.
{"formula": "Hg2Cd3SeS4", "space_group": "I-4m2", "property": "refractive index and optical absorption", "method": {"name": "r²SCAN+rVV10 by independent particles, moved to HSE06's gap, without excitons, local fields, phonons or spin–orbit coupling", "program": "dft", "known_error": "In our tests on 54 crystals with direct gaps over 1.2 eV, it missed the refractive index measured below the gap by 3% on average, while Abbe numbers were about a quarter too high, and absorption near the edge was often only half the measured."}, "notes": ["The onsets share the error of HSE06's gap. In our tests on 150 semiconductors to which it gave 1 to 4 eV, HSE06 missed the measured gap by 0.3 eV on average, and was up to about 1 eV too narrow in ionic ones."], "caution": "Some of these results are doubtful; see the notes after them.", "structure": {"cell": {"a": 4.187, "c": 29.554}, "sites": [["Hg", "4e", 0, 0, 0.1953], ["Cd", "2a", 0, 0, 0], ["Cd", "4e", 0, 0, 0.4029], ["Se", "2c", 0, 0.5, 0.25], ["S", "4f", 0, 0.5, 0.0485], ["S", "4f", 0, 0.5, 0.6455]], "relaxed_in": "r²SCAN+rVV10", "starting_structure": "a calculated one, made by putting other elements into a structure from the Materials Project or the Crystallography Open Database and relaxing it with the learned potential PET-OMat"}, "values": {"refractive_index_at_long_wavelengths": 2.63, "electronic_permittivity": 6.91, "refractive_index_at_589_nm": 2.65, "refractive_index_at_589_nm_by_polarisation": {"across c": 2.61, "along c": 2.73}, "birefringence_at_long_wavelengths": 0.043, "birefringence_at_589_nm": 0.118, "abbe_number": null, "onset_of_direct_absorption_at_1_per_μm_eV": 1.07, "onset_above_band_gap_eV": 0.03, "onset_of_direct_absorption_at_10_per_μm_eV": 2.27, "direct_absorption_at_589_nm_per_μm": 8.9, "efficiency_of_an_ideal_solar_cell_0.5_μm_thick_by_direct_absorption_percent": 30.5}, "ground_state": {"method": "r²SCAN+rVV10", "program": "dft", "energy_above_hull_meV_per_atom": 20, "magnetic_order": "none"}, "notes_on_the_results": {"notes": ["Every transition is moved up by 0.55 eV, which makes the least direct gap 1.04 eV, as in HSE06. That is also its band gap.", "The transition across r²SCAN+rVV10's least direct gap, at Γ, is allowed: its Kane energy 2|p|²/m is 4.2 eV, as a mean over polarisations (6.3 across c and 0.00 along c). That is summed over the 2 transitions within about 0.03 eV of the lowest.", "Some polarisation reaches 1 per μm at 1.05 eV, and at 1.22 eV all of them do, a spread of 0.17 eV. By axis, it is first reached at 1.05 eV across c and 1.22 eV along c.", "Up to 8 eV, the mean ε₂, smoothed, has peaks of 5.5 at 4.1 eV and 8.6 at 6.6 eV.", "Light of 589 nm lies above the direct gap, so the index there is the real part of a complex one, which we haven't tested and which can change fast with the wavelength. The mean index doesn't rise from 656 nm to 486, where it is 2.69 and 2.65, so it has no Abbe number.", "Sunlight (AM1.5G) offers 46.2 mA/cm² above the band gap of 1.04 eV, of which a film 500 nm thick on a mirror, with no reflection at its front, absorbs 44.4. With only the radiative loss of a perfect absorber with that gap, a film's efficiency would be 30.5%. That is as uncertain as the absorption near the edge.", "The shift exceeds the gap that it corrects, so the strength of the absorption near the edge is uncertain. If p, d or f levels of Hg form a band edge, spin–orbit coupling mixes them, which can shrink the spread between polarisations.", "Spin–orbit coupling, which is left out, narrows the least direct gap by 0.06 eV, and may move the onsets by as much.", "The remaining notes are on the crystal's structure and ground state.", "In r²SCAN+rVV10, a gap as narrow as this crystal's is often half the real one, or less."]}, "run_times": {"this_property": ["HSE06 single point with band energies (10 atoms, 81 k-points, bands at 1 k-point): 1.9 min on 16 vCPUs (Intel Xeon).", "r²SCAN+rVV10 single point with independent-particle optics, 2 runs (10 atoms, 144 k-points): 30 s (1 k-point for the optics, 14 empty bands) and 3.1 min (48 empty bands) on 4 vCPUs (AMD EPYC).", "Together these used 45 vCPU-minutes."]}}